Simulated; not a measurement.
{"formula": "Hf2Ti3TaN6", "space_group": "C2/m", "property": "relaxed structure and formation energy", "method": {"name": "r²SCAN", "program": "dft", "known_error": "On compounds other than oxides and halides in our tests, it missed measured formation enthalpies by 0.06 eV per atom and volumes by 1.6% on average. Its competing phases and elements may have used any of our builds. Put on one zero, their energies agreed within 0.13 meV per atom in nine of ten, but about one magnetic run in fifty ended in another state."}, "notes": ["A learned potential took the relaxation's first steps, and DFT finished it. No distortion of lower symmetry was looked for, except any that an order of spins or orbitals brings, so the crystal may be unstable against one.", "The values with spin–orbit coupling rest on a further run, with no atom moved. All the others leave it out.", "The hull is built from a list of measured and predicted phases of these elements, in the same method. Most of those were relaxed by a learned potential and then loosely by DFT, which in a few left the potential's cell as it was.", "In our tests the cohesive energies of 22 transition metals missed by 0.4 eV per atom on average, and a compound carries its elements' errors in proportion.", "The states at the Fermi level are averaged over about 0.1 eV.", "A label such as Ti1 counts that element's sites, in the structure's order.", "The formation energy is relative to hcp Hf, ω-Ti (lower in r²SCAN than its usual form), bcc Ta and N₂ molecules.", "Our list of phases has no other structure of this formula, so none was compared."], "values": {"formation_energy_eV_per_atom": -1.757, "energy_above_hull_meV_per_atom": 80, "cohesive_energy_eV_per_atom": 7.05, "band_gap_eV": 0.0, "states_at_fermi_level_per_eV_per_atom": 0.42, "unenhanced_sommerfeld_coefficient_mJ_per_K2_per_mol_of_atoms": 1.0, "density_g_per_cm3": 10.17, "volume_Å3_per_atom": 10.42, "magnetic_order": "none", "formation_energy_with_spin_orbit_eV_per_atom": -1.754, "band_gap_with_spin_orbit_eV": 0.0, "states_at_fermi_level_with_spin_orbit_per_eV_per_atom": 0.42, "dimensions_of_bonding": 3, "is_polar": false, "nearest_neighbours_Å": {"Ti–N": 2.13, "Hf–N": 2.21, "Ta–N": 2.21}, "neighbours": {"Hf": "6 N at 2.21 Å, 6 Ti (4 at 3.08 and 2 at 3.10 Å), 3 Hf (1 at 3.08 and 2 at 3.10 Å) and 3 Ta (2 at 3.09 and 1 at 3.10 Å) [HfN₆ octahedron]", "Ti1": "6 N at 2.16 Å, 6 Ti (4 at 3.08 and 2 at 3.14 Å), 4 Hf at 3.08 Å and 2 Ta at 3.08 Å [TiN₆ octahedron]", "Ti2": "6 N (2 at 2.13, 2 at 2.15 and 2 at 2.19 Å), 6 Ti (1 at 3.02, 2 at 3.08 and 3 at 3.14 Å), 2 Ta at 3.06 Å and 4 Hf (2 at 3.08 and 2 at 3.10 Å) [TiN₆ octahedron]", "Ta": "6 N at 2.21 Å, 6 Ti (4 at 3.06 and 2 at 3.08 Å) and 6 Hf (4 at 3.09 and 2 at 3.10 Å) [TaN₆ octahedron]", "N1": "3 Ti (2 at 2.13 and 1 at 2.16 Å), 1 Ta at 2.21 Å and 2 Hf at 2.21 Å", "N2": "3 Ti (1 at 2.15, 1 at 2.16 and 1 at 2.19 Å), 1 Ta at 2.21 Å and 2 Hf at 2.21 Å"}, "lowest_mixture_of_other_formulas": [{"formula": "TiN", "space_group": "Fm-3m", "share_of_atoms": 0.5, "formation_energy_eV_per_atom": -1.943, "structure_is_from": "the Materials Project"}, {"formula": "HfN", "space_group": "P6_3/mmc", "share_of_atoms": 0.333, "formation_energy_eV_per_atom": -1.918, "structure_is_from": "OQMD"}, {"formula": "TaN", "space_group": "P-62m", "share_of_atoms": 0.167, "formation_energy_eV_per_atom": -1.359, "structure_is_from": "the Materials Project"}], "energy_above_that_mixture_meV_per_atom": 80}, "structure": {"cell": {"a": 5.361, "b": 9.292, "c": 5.327, "beta": 109.51}, "sites": [["Hf", "4g", 0, 0.1659, 0], ["Ti", "2c", 0, 0, 0.5], ["Ti", "4h", 0, 0.3376, 0.5], ["Ta", "2b", 0, 0.5, 0], ["N", "4i", 0.2537, 0, 0.2597], ["N", "8j", 0.2485, 0.1666, 0.7419]], "relaxed_in": "r²SCAN", "before_relaxation": {"source": "a calculated one from the Alexandria database", "space_group": "C2/m", "cell": {"a": 5.379, "b": 9.327, "c": 5.359, "beta": 109.68}, "sites": [["Hf", "4g", 0, 0.1662, 0], ["Ti", "2c", 0, 0, 0.5], ["Ti", "4h", 0, 0.3356, 0.5], ["Ta", "2b", 0, 0.5, 0], ["N", "4i", 0.2543, 0, 0.259], ["N", "8j", 0.2484, 0.1663, 0.743]]}}, "notes_on_the_results": {"notes": ["Through its 6 N, Hf shares edges with 3 Hf, 6 Ti and 3 Ta, and corners with 6 Ti. Through its 6 N, each Ti shares edges with 4 Hf, 6 Ti and 2 Ta, and corners with 4 Hf and 2 Ta. Through its 6 N, Ta shares edges with 6 Hf and 6 Ti, and corners with 6 Ti.", "The HfN in the mixture lies 39 meV per atom below a measured form, which is in space group Fm-3m (COD 1539063).", "No lower state came from starting with parallel or opposed spins."]}, "run_times": {"relaxation_and_ground_state": ["The learned potential PET-MAD, first guess at the structure, which DFT may not use (12 atoms): 10 s on 4 vCPUs (Intel Xeon).", "r²SCAN single point, 3 runs (12 atoms): from 11 s (294 k-points, light settings) to 19 s (84 k-points, spin-polarised) on 4 vCPUs (AMD EPYC), summing to 47 s.", "r²SCAN single point, 9 runs: from 10 s (12 atoms, 294 k-points, spin-polarised, light settings) to 20 s (24 atoms, 147 k-points, spin-polarised, light settings) on 16 vCPUs (AMD EPYC), summing to 2.0 min.", "r²SCAN relaxation, 2 runs (12 atoms, 6 steps): 19 s (288 k-points) and 26 s (810 k-points) on 16 vCPUs (AMD EPYC).", "r²SCAN single point with band energies (12 atoms, 360 k-points, bands at 498 k-points): 19 s on 16 vCPUs (AMD EPYC).", "r²SCAN single point with density of states (12 atoms, 180 k-points, 1,440-point k-mesh for the density of states): 13 s on 16 vCPUs (AMD EPYC).", "r²SCAN+SOC single point with density of states (12 atoms, 180 k-points, 1,440-point k-mesh for the density of states): 54 s on 16 vCPUs (AMD EPYC).", "Together these used 72 vCPU-minutes."]}}